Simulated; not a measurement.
{"material": "amorphous Sb₃₃As₁₇Se₅₀", "nominal_atomic_percent": {"As": 17.0, "Sb": 33.0, "Se": 50.0}, "how_its_cells_were_made": "A learned potential (a NEP) cooled 6 melts of about 100 atoms (starting temperature 1200 K) at 0.7 K/ps, under 0.3 GPa, and another, PET-MAD, annealed them. VASP, in r²SCAN+rVV10 without spin, then relaxed each glass's atoms and volume at 0 K. The melts were cooled under a load, which was chosen to bring six trial glasses near their measured densities. So fast a quench leaves more disorder than a real glass has, and the composition may really crystallise or unmix.", "cell": "Number 3 of 6. One cell's values scatter about the glass's.", "atoms_in_the_cell": {"As": 17, "Sb": 33, "Se": 50}, "structure": {"method": "A learned potential's quench, last relaxed in r²SCAN+rVV10 by our DFT code.", "cubic_cell_side_angstrom": 14.348, "positions_angstrom": {"As": [[9.87, 0.7, 2.71], [5.21, 3.07, 6.4], [11.74, 12.05, 10.62], [3.58, 3.29, 13.58], [7.26, 11.63, 12.09], [2.73, 8.46, 11.52], [5.11, 10.61, 12.85], [11.86, 3.6, 1.73], [6.32, 3.29, 11.44], [6.45, 13.84, 11.3], [7.38, 2.63, 9.31], [4.34, 1.85, 11.71], [9.85, 3.21, 3.08], [5.45, 1.52, 8.29], [0.36, 7.83, 11.04], [5.54, 5.68, 11.72], [10.8, 11.41, 8.42]], "Sb": [[1.96, 4.34, 5.93], [11.75, 2.3, 13.72], [3.87, 13.56, 5.86], [5.31, 8.81, 4.68], [7.04, 12.62, 3.99], [2.14, 10.89, 4.05], [13.48, 3.33, 8.56], [4.91, 7.01, 8.33], [7.25, 4.74, 7.48], [8.57, 6.18, 13.42], [8.67, 7.48, 5.61], [7.81, 2.37, 13.57], [7.07, 9.72, 1.56], [14.2, 13.5, 10.06], [1.6, 7.47, 3.51], [12.85, 12.31, 0.67], [12.33, 6.12, 1.07], [8.32, 13.35, 9.38], [12.34, 13.92, 6.0], [0.86, 5.46, 12.3], [1.26, 10.73, 12.23], [0.77, 3.26, 1.94], [3.87, 6.88, 0.26], [9.73, 1.91, 7.01], [4.84, 3.13, 2.8], [4.46, 12.61, 9.94], [10.61, 10.25, 12.39], [0.76, 8.04, 8.36], [10.37, 8.72, 8.7], [3.12, 2.55, 9.46], [10.8, 9.87, 2.97], [11.85, 5.38, 6.36], [1.7, 14.04, 2.03]], "Se": [[9.28, 11.15, 1.28], [0.12, 9.32, 4.58], [0.64, 2.22, 6.71], [11.32, 2.74, 5.03], [12.79, 11.6, 7.1], [4.88, 1.75, 0.58], [4.55, 13.11, 3.35], [3.48, 12.4, 12.4], [11.15, 8.09, 11.08], [1.29, 7.23, 14.3], [7.83, 10.81, 9.8], [3.26, 5.09, 2.14], [6.98, 8.32, 13.67], [12.18, 12.04, 3.27], [10.13, 13.72, 11.27], [3.33, 7.33, 5.53], [6.91, 6.91, 3.78], [1.25, 5.47, 8.26], [4.0, 8.85, 1.86], [12.64, 9.89, 14.0], [0.8, 11.07, 9.71], [6.41, 8.89, 7.1], [12.49, 7.93, 7.42], [7.47, 4.48, 0.75], [2.54, 14.22, 9.13], [9.84, 3.45, 12.3], [10.13, 0.43, 0.31], [0.99, 11.65, 1.09], [12.66, 5.23, 12.98], [7.47, 0.57, 2.79], [5.89, 11.8, 0.43], [0.27, 13.51, 12.53], [3.56, 9.06, 9.33], [3.28, 11.07, 6.42], [9.77, 13.78, 5.96], [1.11, 13.23, 4.47], [10.04, 4.84, 8.17], [0.1, 5.45, 4.47], [1.48, 2.21, 13.96], [6.51, 13.35, 6.42], [10.7, 6.38, 4.26], [0.17, 2.71, 10.76], [11.94, 1.01, 8.31], [2.54, 2.14, 3.68], [3.59, 5.36, 10.43], [9.24, 10.0, 5.09], [13.76, 0.96, 2.08], [7.42, 3.12, 5.42], [10.1, 7.38, 0.72], [6.9, 6.81, 10.08]]}}, "density": {"method": "The volume that VASP's r²SCAN+rVV10 gave after the learned potential's quench.", "known_error": "It was about 4% under the measured density in 32 chalcogenide glasses and films.", "g_per_cm3": 5.19}, "thermal_conductivity": {"method": "Calculated by the harmonic theory of Allen and Feldman, in r²SCAN+rVV10 without spin, by our plane-wave PAW DFT code. That relaxed the cell's atoms again at its volume, to 0.003 eV/Å, and found its force constants by perturbation theory, at 300 eV and Γ. They were interpolated to 4×4×4 wavevectors, with the long-ranged forces of the Born charges. A mode's diffusivity sums its couplings to the others by the heat flux, and we gave that sum's delta function a Gaussian's standard deviation of 0.34 meV, which is four spacings of the lower half of the modes. The modes have Bose–Einstein statistics, and the structure is frozen at every temperature. Anharmonicity, the long free paths of sound waves, any electrons' heat and a film's interfaces are left out.", "known_error": "It usually reads low, and it failed its check on changes. For about 35 chalcogenide glasses and films at room temperature, it gave a median of about 0.75 of the measured value, and 0.6 to 1.15 for eight in ten. Most bulk selenides read about 0.7, as did Ge₂Sb₂Te₅, the best-measured film, while one laboratory's films and two Te-rich glasses mostly read high. It followed the changes among bulk Ge–Ga–Se glasses, but among like tellurides it did worse than assuming none. Other temperatures are unchecked, and many such glasses soften or crystallise below 600 K.", "at_300_k_w_per_m_k": 0.17, "along_x_y_and_z_at_300_k_w_per_m_k": [0.189, 0.157, 0.163], "by_temperature_w_per_m_k": {"100 K": 0.152, "150 K": 0.162, "200 K": 0.166, "250 K": 0.169, "300 K": 0.17, "400 K": 0.171, "500 K": 0.172, "600 K": 0.172}}, "dielectric_response": {"method": "Perturbation theory in r²SCAN+rVV10 by our DFT code, on one shifted k-point, with the ions' part from the harmonic modes at Γ. One soft mode can dominate that part in a cell.", "known_error": "These weren't checked against measurements, and defect levels in a quenched cell's gap can inflate them. In 99 chalcogenide cells the electronic constant was a median 6% above that of a method in VASP, and the static one 9%. In this cell, the program warned that the k-points may be too few for this response.", "electronic_dielectric_constant": 11.8, "static_dielectric_constant": 28.0, "mean_born_charges_e": {"As": 0.14, "Sb": 3.21, "Se": -2.17}}, "run_times": ["r²SCAN+rVV10 relaxation, perturbation theory with a field and Allen–Feldman sums in our DFT code (100 atoms): 1,022 s on 16 vCPUs (AMD EPYC)."]}